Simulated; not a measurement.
{"formula": "Ca3MoO6", "space_group": "C2/m", "property": "band gap", "method": {"name": "HSE06, without phonons or spin–orbit coupling, but for the values that name the coupling", "program": "dft", "known_error": "In our tests on 25 oxides of early transition metals to which it gave 2 to 4 eV, HSE06 missed the measured gap, mostly an edge of absorption, by 0.4 eV on average, and was usually too wide."}, "notes": ["HSE06's band edges were sought on its k-mesh, at points where the ground state's bands lie at or near their edges, and where its own levels pointed to a narrower gap. So a place that symmetry doesn't fix is usually taken from those bands, and is only rough.", "Coordinates of k are in the reciprocal axes of the conventional cell."], "caution": "The crystal's structure or ground state is in some doubt; see the notes after the results.", "structure": {"cell": {"a": 9.689, "b": 5.7, "c": 5.658, "beta": 123.59}, "sites": [["Ca", "2a", 0, 0, 0], ["Ca", "4i", 0.2466, 0, 0.7164], ["Mo", "2d", 0, 0.5, 0.5], ["O", "4i", 0.2816, 0, 0.1576], ["O", "8j", 0.0704, 0.2651, 0.3455]], "relaxed_in": "r²SCAN", "starting_structure": "a calculated one from the Alexandria database"}, "values": {"band_gap_eV": 3.73, "gap_type": "indirect, but nearly direct", "valence_top_at": "near k = (0.67, 0.25, 0)", "conduction_bottom_at": "zone-boundary point k = (1, 0, 0)", "least_direct_gap_eV": 3.74, "least_direct_gap_at": "zone-boundary point k = (1, 0, 0)", "band_gap_with_spin_orbit_eV": 3.73}, "ground_state": {"method": "r²SCAN", "program": "dft", "energy_above_hull_meV_per_atom": 44, "band_gap_eV": 2.71, "magnetic_order": "none"}, "notes_on_the_results": {"notes": ["Spin–orbit coupling doesn't change the gap in r²SCAN on this structure, and so is taken not to change HSE06's.", "The remaining notes are on the crystal's structure and ground state.", "The crystal lies 44 meV per atom above another structure of this formula, one from Alexandria in space group R-3."]}, "run_times": {"this_property": ["HSE06 single point with band energies (10 atoms, 4×4×4 k-mesh, bands at 2 k-points): 14 s on 16 vCPUs (AMD EPYC).", "r²SCAN+SOC single point with band energies (10 atoms, 4×4×4 k-mesh, with a search for the band edges over many further k-points): 7 s on 16 vCPUs (AMD EPYC).", "Together these used 5.6 vCPU-minutes.", "Of these, the runs added for a study of the band edges with spin–orbit coupling (methods run: r²SCAN+SOC) used 1.9 vCPU-minutes.", "A calculation may also rest on runs that weren't added for it."]}}